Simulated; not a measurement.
{"formula": "TiMnCoGa", "space_group": "F-43m", "property": "magnetic ground state among collinear orders", "method": {"name": "r²SCAN", "program": "dft", "known_error": "On metals of V to Ni other than oxides and halides in our tests, it told rightly whether a magnet has a net moment or is an antiferromagnet in 82 of 96, made strong magnets' net moments 14% too large on average, and gave moments to 13 of 22 that have no magnetic order. Its competing phases and elements may have used any of our builds. Put on one zero, their energies agreed within 0.13 meV per atom in nine of ten, but about one magnetic run in fifty ended in another state."}, "notes": ["The moments are spins alone, and a site's is that within a sphere whose radius is about 0.4 of its atom's shortest bond.", "Moments that are too large can reverse the polarisation's sign, as they do in iron.", "r²SCAN puts the magnetic metals Cr, Fe and Co too low in energy beside many of their compounds, so one that has been made can seem unstable, most of all where that element is among its competing phases.", "In our tests r²SCAN made most magnetic metals' net moments too large, a few by over half. A weak moment can be several times too large, and even a large one may not be real."], "caution": "Some of these results are doubtful; see the notes after them.", "structure": {"cell": {"a": 5.999}, "sites": [["Ti", "4a", 0, 0, 0], ["Mn", "4c", 0.25, 0.25, 0.25], ["Co", "4d", 0.75, 0.75, 0.75], ["Ga", "4b", 0.5, 0.5, 0.5]], "relaxed_in": "r²SCAN", "starting_structure": "a calculated one from the Open Quantum Materials Database"}, "values": {"magnetic_order": "ferrimagnetic", "kind_of_order_is_decided_in_this_method": true, "net_moment_μB_per_formula_unit": 4.46, "magnetisation_T": 0.96, "site_moments_μB": {"Ti": -0.54, "Mn": 3.56, "Co": 1.6}, "spin_polarisation_at_fermi_level_percent": -30, "list_of_orders": [{"order": "parallel spins on Mn and Co with Ti opposed", "energy_meV_per_magnetic_atom": 0}, {"order": "spins opposed in 1/6 of the Co–Mn pairs at 3.00 Å", "energy_meV_per_magnetic_atom": 37}, {"order": "spins opposed in 1/3 of the Co–Mn pairs at 3.00 Å (1.0 μB on Co)", "energy_meV_per_magnetic_atom": 72}, {"order": "spins opposed in half of the Co–Mn pairs at 3.00 Å (0.9 μB on Co)", "energy_meV_per_magnetic_atom": 100}, {"order": "Co opposed to Mn (spins opposed in all of the Co–Mn pairs at 3.00 Å) (2.3 μB on Mn and 0.8 μB on Co)", "energy_meV_per_magnetic_atom": 203}]}, "ground_state": {"method": "r²SCAN", "program": "dft", "energy_above_hull_meV_per_atom": 100}, "notes_on_the_results": {"notes": ["By their coarse meshes of k-points, the list's energies can be several meV off.", "The polarisation is averaged over about 0.1 eV, and is negative since it favours the minority spin.", "This is the lowest state found from eight collinear starts. The list's distances and energies, per Mn or Co atom, are from rougher runs with fewer k-points, on the structure relaxed from parallel spins. With the two compared states relaxed and with the full k-points, the best other state of short period whose large spins aren't parallel (spins opposed in 1/3 of the pairs at 3.00 Å) lies 36 meV per Mn or Co atom higher. An order that turns over less often, as with two layers up and two down, or unevenly, as with one spin in four, lies closer to parallel spins, at +31 meV per Mn or Co atom with the full k-points, but isn't counted as the best other state.", "The best other state, which lay at +72 meV per Mn or Co atom in the rougher runs, has relaxed into a structure that differs from the ground state's by a strain of up to 5.9%. A start with parallel spins that is relaxed from there reaches no clearly lower form.", "It isn't a half-metal: the minority spin has a gap of 0.47 eV, but the Fermi level lies 0.27 eV above it."]}}